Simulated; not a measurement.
{"formula": "Cs2NaMoBr6", "space_group": "Fm-3m", "property": "lattice thermal conductivity", "of": {"temperature_K": 600}, "method": {"name": "the phonons' Boltzmann equation with three-phonon, four-phonon and isotope scattering but none by spins, and wave-like tunnelling between branches, on forces from r²SCAN+U+rVV10", "program": "The DFT code, phono3py 4.13 and FourPhonon 1.3, with our own scripts for the force constants", "known_error": "In our tests near 300 K, some in PBEsol, crystals that were too anharmonic for this method or had imaginary modes came out at 0.3 to 4 times the measured value."}, "notes": ["The crystal is taken as perfectly ordered, and any mixing of its elements on one kind of site, as in a solid solution, would usually lower the conductivity, and greatly if their masses differ widely.", "Wavevectors q are in the reciprocal axes of the conventional cell.", "The remaining notes are on the crystal's structure and ground state.", "r²SCAN+U+rVV10 can choose the wrong magnetic order, or give one to a crystal that really has none."], "caution": "Some of these results are doubtful; see the notes after them.", "structure": {"cell": {"a": 10.935}, "sites": [["Cs", "8c", 0.25, 0.25, 0.25], ["Na", "4a", 0, 0, 0], ["Mo", "4b", 0.5, 0.5, 0.5], ["Br", "24e", 0.2607, 0, 0]], "relaxed_in": "r²SCAN+U+rVV10 (U = 2.7 eV on Mo)", "starting_structure": "a calculated one from the Materials Project"}, "values": {"conductivity_W_per_m_K": null}, "ground_state": {"method": "r²SCAN+U+rVV10", "program": "dft", "energy_above_hull_meV_per_atom": 0, "magnetic_order": "antiferromagnetic"}, "notes_on_the_results": {"notes": ["The conductivity isn't settled, since in displacements as large as thermal motion's at 600 K the cubic forces are 37.2% of the harmonic ones, and we trust force constants of the lattice at rest only up to 30%. The fitted force constants give no imaginary phonon.", "Its phonons' widths are on average 33.4% of their frequencies, counting none as over 100%, where we trust this perturbation theory only up to 8%. Without four-phonon scattering, whose calculated rates are unsure once they are so high, the mean width would be 14.5%. The solution itself came to 0.24 W/(m K), as a mean over directions. That and the figures below may be far off, and count as no values. In our tests, crystals that were too anharmonic mostly came out at 0.4 to 0.9 times their measured conductivities, but CuI at 4 times. The force constants were fitted to the forces in 26 randomly displaced supercells, with Born charges found by perturbation theory with PBEsol+U, on the crystal as relaxed in that, with a U of 4.38 eV on Mo.", "The forces are those of the antiferromagnetic state that was calculated, at 0 K. Its spins then have less symmetry than the crystal, so the fit averages the force constants over their domains, and misses the harmonic forces by 0.6%. Heat that the spins carry is left out, and so is their scattering of phonons. That scattering would lower the lattice's part, above all where the spins are disordered. In our test at 300 K, MnF₂, MnO and MnTe, and NiO and Fe₂O₃ with a U, came out at 0.7 to 1.4 times their measured conductivities, but Cr₂O₃ at 3.4 times.", "The heat capacity is 1.26 MJ/(m³ K). In displacements as large as classical thermal motion's, the cubic forces are 37% of the harmonic ones. The strongest bonds set that figure, which says little of a loosely held atom. Over all the modes, most of which carry little heat, the phonons' widths are on average 33.4% of their frequencies, and would be 14.5% without four-phonon scattering. Four-phonon collisions make 40% of the scattering of those that carry the heat.", "Half of the heat is carried by phonons below 97 cm⁻¹, and nine tenths below 176, in a spectrum that reaches 246 and whose widest gap runs from 111 to 136. Half is carried by free paths of over 0.54 nm, in modes that hold 5.7% of the heat capacity. Half is carried by phonons that are faster than 1.5 km/s, and half by those that live longer than 0.38 ps. These medians follow whichever modes still carry the heat, so more scattering can raise them.", "By frequency, in steps of 25 cm⁻¹ from zero, the shares of the heat are 27, 18, 2, 5, 8, 11, 18, 5 and 2%, with 4% above 225. By branch, counted from the lowest at each wavevector, the first 6 carry 15, 14, 5, 2, 2 and 7%, and the other 24 together 55%.", "These are the 8 modes with the largest shares of the heat on this mesh of 729 wavevectors, each with its number of equivalent wavevectors, its frequency, speed and lifetime, and their joint share: branch 2 at q = (1/9, 1/9, 1/9), ×8, 11 cm⁻¹, 1.7 km/s, 6.2 ps, 4.7%; branch 1 at q = (1/9, 1/9, 1/9), ×8, 11 cm⁻¹, 1.7 km/s, 6.2 ps, 4.7%; branch 2 at q = (1/3, 1/9, 1/9), ×24, 18 cm⁻¹, 1.6 km/s, 1.8 ps, 2.3%; branch 3 at q = (1/9, 1/9, 1/9), ×8, 17 cm⁻¹, 2.7 km/s, 1.1 ps, 2.1%; branch 1 at q = (1/3, 1/9, 1/9), ×24, 18 cm⁻¹, 1.5 km/s, 1.8 ps, 2.0%; branch 2 at q = (2/9, 0, 0), ×6, 10 cm⁻¹, 1.5 km/s, 5.0 ps, 1.9%; branch 1 at q = (2/9, 0, 0), ×6, 10 cm⁻¹, 1.5 km/s, 5.0 ps, 1.9%; branch 1 at q = (2/9, 2/9, 0), ×12, 15 cm⁻¹, 1.5 km/s, 2.7 ps, 1.8%. The modes nearest Γ also stand for the longer waves that the mesh misses, so their shares, and those of the lowest frequencies, depend on the mesh. The four-phonon rates are sampled at random, so the lifetime and share of a mode that is scattered mostly that way can be far off.", "It would be 45% higher without four-phonon scattering, the same with one isotope of each element, and 2% lower by relaxation times, which treat every collision as resisting the flow. Tunnelling between modes gives 59% of it, or 0.14 W/(m K), which is left out of the shares of the heat above. Our own correction for the longest sound waves, which phono3py's mesh samples poorly, gives 3% of the conductivity. In grains of 100 nm, whose walls scatter every phonon, it is 0.24 W/(m K), or 100% as much. That includes 0.14 W/(m K) of tunnelling, which was calculated again with the walls' scattering added to the modes' widths. Of the heat in those grains, tunnelling aside, half is carried below 98 cm⁻¹ and nine tenths below 177, and the lowest three branches carry 32%. Tunnelling isn't calculated again for the mean values without four-phonon scattering and with one isotope of each element, but is held at 0.14 W/(m K).", "By the fitted force constants, the lowest optical mode at Γ is 21 cm⁻¹, with 100% of its kinetic energy on Br; and the lowest mode of the waves that double the cell, at X, is 23 cm⁻¹, moving the atoms mostly across the wavevector, with 100% of its kinetic energy on Br. Under 40 cm⁻¹ the fit can be off by tens of cm⁻¹, and can hide a weak instability. A mode can be low because its atoms are heavy, so these shares needn't show which atom is held most loosely.", "At 600 K its phonons are strongly damped. Heat then also shifts their frequencies, which is left out, and can change the value by a third or more.", "A separate calculation of its harmonic spectrum, by frozen waves, found no imaginary mode at its own wavevectors.", "The remaining notes are on the crystal's structure and ground state.", "The gap in r²SCAN+U+rVV10 may be too narrow, but a U on Mo or W can also open a gap in a crystal that is really a metal."]}, "run_times": {"this_property": ["Drawing of randomly displaced supercells: 1 s on 4 vCPUs (AMD EPYC).", "r²SCAN+U+rVV10 single point, 30 runs (spin-polarised): from 18 s (80 atoms, 1 k-point) to 75 s (100 atoms, 4 k-points) on 16 vCPUs, summing to 19 min.", "PBEsol+U single point, 2 runs (20 atoms, spin-polarised): 17 s (3×3×3 k-mesh) and 33 s (64 k-points) on 4 vCPUs (Intel Xeon).", "PBEsol+U relaxation (20 atoms, 3×3×3 k-mesh, spin-polarised, 5 steps): 12 s on 16 vCPUs (Intel Xeon).", "PBEsol+U single point with band energies (20 atoms, 64 k-points, bands at 29 k-points, spin-polarised): 13 s on 16 vCPUs (Intel Xeon).", "PBEsol+U single point with band energies (20 atoms, 64 k-points, bands at 3 k-points, spin-polarised): 31 s on 4 vCPUs (Intel Xeon).", "PBEsol+U DFPT permittivity and Born charges with their ground state (20 atoms, 36 k-points, further k-points of its own for the field's response, spin-polarised): 40 s on 16 vCPUs (Intel Xeon).", "phono3py and FourPhonon, phonon Boltzmann transport with three-phonon scattering and randomly sampled four-phonon processes, after a fit of force constants to given forces (10 atoms, 729 three-phonon q-points): 59 s on 16 vCPUs (Intel Xeon).", "Together these used 5.6 vCPU-hours."]}}